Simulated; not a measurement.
{"series": "Capture at the levels of Sb_Si in β-Si₃N₄", "what_changes": "the charge", "about": "These values are gathered from the members' own records, and the series may have further members that aren't given here. A pair of members is compared in the methods that have both. The methods disagree on it if two put it in opposite orders, each by more than any stated margin, and it's otherwise too close to tell if one is within that margin. Signs are counted likewise. A percentage is null where the mean size is within the margin. Agreement between methods doesn't show that they're right.", "quantities": [{"quantity": "the level above the valence band, in eV", "methods_and_checks": ["DFT, in supercells of 120 to 224 sites, with the screened hybrid HSE06, r²SCAN with 1/ε∞ of exact exchange (DD-r²SCAN), the middle-range hybrid HISS and plain r²SCAN. Each has its own band edges and its own curves, along the line between the two charges' minima. A small v is a vacancy. HSE06's levels passed their lab check, missing 55 measured ones, mostly in Si, Ge and GaN, by 0.13 eV on average (10% of the gap), while HISS's and r²SCAN's failed it. HSE06's differences within a host missed by 0.14 eV, nearly their own mean size, its only three in oxides were about 0.4 eV too shallow, and no gate oxide or silicon nitride was checked."], "members": [{"member": "(+1/0)", "note": "0 is never the stable charge.", "HSE06": 3.41, "DD-r²SCAN": 3.98, "HISS": 4.08, "r²SCAN": 2.69}, {"member": "(-1/-2)", "note": "Its own record has further notes. In Sb_Si(-1), Sb has left its site. In Sb_Si(-2), Sb has left its site.", "HSE06": 5.05, "DD-r²SCAN": 5.63, "HISS": 5.71, "r²SCAN": 4.35}, {"member": "(-2/-3)", "note": "Its own record has further notes. In Sb_Si(-2), Sb has left its site. In Sb_Si(-3), Sb has left its site.", "HSE06": 5.15, "DD-r²SCAN": 5.86, "HISS": 5.82, "r²SCAN": 4.61}], "agreement": {"margin": 0.03, "all methods": {"on_each_member's_sign": {"disagree": 0}, "on_each_pair's_order": {"disagree": 0}}, "DD-r²SCAN against HSE06": {"on_each_member's_sign": {"disagree": 0}, "on_each_pair's_order": {"disagree": 0}, "mean_difference": 0.62, "mean_absolute_difference_as_percent_of_the_mean_size": 13.7, "mean_absolute_difference_in_changes_between_members_as_percent_of_their_mean_size": 8.0}, "HISS against HSE06": {"on_each_member's_sign": {"disagree": 0}, "on_each_pair's_order": {"disagree": 0}, "mean_difference": 0.667, "mean_absolute_difference_as_percent_of_the_mean_size": 14.7, "mean_absolute_difference_in_changes_between_members_as_percent_of_their_mean_size": 0.6}, "r²SCAN against HSE06": {"on_each_member's_sign": {"disagree": 0}, "on_each_pair's_order": {"disagree": 0}, "mean_difference": -0.653, "mean_absolute_difference_as_percent_of_the_mean_size": 14.4, "mean_absolute_difference_in_changes_between_members_as_percent_of_their_mean_size": 10.3}}}, {"quantity": "the mean of the two charges' relaxation energies, in eV", "methods_and_checks": ["DFT, in supercells of 120 to 224 sites, with the screened hybrid HSE06, r²SCAN with 1/ε∞ of exact exchange (DD-r²SCAN), the middle-range hybrid HISS and plain r²SCAN. Each has its own band edges and its own curves, along the line between the two charges' minima. A small v is a vacancy. These missed their lab check: 20 in HSE06, mostly in GaN, were too large by 0.17 eV on average (53% of their mean), as an offset and not a factor, though changes within a host were good to 28%."], "members": [{"member": "(+1/0)", "note": "0 is never the stable charge.", "HSE06": 1.25, "DD-r²SCAN": 1.33, "HISS": 1.39, "r²SCAN": 1.19}, {"member": "(-1/-2)", "note": "Its own record has further notes. In Sb_Si(-1), Sb has left its site. In Sb_Si(-2), Sb has left its site.", "HSE06": 1.02, "DD-r²SCAN": 1.09, "HISS": 1.15}, {"member": "(-2/-3)", "note": "Its own record has further notes. In Sb_Si(-2), Sb has left its site. In Sb_Si(-3), Sb has left its site.", "HSE06": 1.34, "DD-r²SCAN": 1.4, "HISS": 1.39, "r²SCAN": 1.3}]}, {"quantity": "the classical barrier to capturing an electron, in eV, where the level is in the gap and the curves give one under 2.5", "methods_and_checks": ["DFT, in supercells of 120 to 224 sites, with the screened hybrid HSE06, r²SCAN with 1/ε∞ of exact exchange (DD-r²SCAN), the middle-range hybrid HISS and plain r²SCAN. Each has its own band edges and its own curves, along the line between the two charges' minima. A small v is a vacancy. These missed their lab check: half of 16 in HSE06 were 0.12 to 2.3 eV where the measured activation energy is under 0.09, so a high one doesn't show that the real capture is slow."], "members": [{"member": "(+1/0)", "note": "0 is never the stable charge. HSE06's is 0.4 to 0.7, by where the extension begins."}, {"member": "(-1/-2)", "note": "Its own record has further notes. In Sb_Si(-1), Sb has left its site. In Sb_Si(-2), Sb has left its site.", "HSE06": 0.02, "DD-r²SCAN": 0.02, "HISS": 0.01, "r²SCAN": 0.03}, {"member": "(-2/-3)", "note": "Its own record has further notes. In Sb_Si(-2), Sb has left its site. In Sb_Si(-3), Sb has left its site.", "DD-r²SCAN": 0.01, "HISS": 0.06}]}]}